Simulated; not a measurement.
{"formula": "Co3RuSb8", "space_group": "P2/m", "property": "orbital make-up of the electronic states", "method": {"name": "r²SCAN, with Löwdin's projections of the states", "program": "our DFT code", "known_error": "In our tests on 61 crystals, our DFT code and VASP agreed within 0.05 eV on a centre and 1 point on a share nine times in ten, but another choice of orbitals often changes a share by 10 to 60% of itself, and typically moves a centre by 0.1 eV, or by 0.3 for an early metal's d and 0.7 for a metal's p."}, "notes": ["Our DFT code projects the states on free atoms' orbitals, made orthogonal by Löwdin's method, and our own script averages over energy, so counts and shares are approximate.", "A shell's centre is the mean energy of the middle 80% of its filled states, over all its element's atoms, and its marks are the means around their 10% and 90% points. Its count includes its share of the bonds, so a formally empty shell has one too.", "Energies are from the Fermi level, and states are counted down to −12 eV, or −17 for Sb 5s and Sb 5p. A shell may have gaps between its marks, so its centre is a mean and needn't be a level. Weight in a distant band can pull a mark far out, and the centre too.", "Densities of states are of both spins, and are converged to about 5%, except beside narrow peaks and in dips. Those at the Fermi level are averaged over about 0.1 eV, so beside a steep edge they take in its tail.", "The rest of the states lies in shells that aren't named, such as most elements' outer s, or in no orbital, as between the atoms. Most metals' empty p shells aren't projected on, so their neighbours' counts and shares take in part of that weight.", "These states are calculated without spin–orbit coupling, which would split Sb 5p.", "The remaining notes are on the crystal's structure and ground state.", "r²SCAN puts the magnetic metals Cr, Fe and Co too low in energy beside many of their compounds, so one that has been made can seem unstable, most of all where that element is among its competing phases."], "values": {"filled_shells": {"Co 3d": {"electrons_per_atom": 8.1, "centre_eV": -1.69, "lower_mark_eV": -3.3, "upper_mark_eV": -0.7}, "Ru 4d": {"electrons_per_atom": 7.6, "centre_eV": -2.49, "lower_mark_eV": -5.0, "upper_mark_eV": -1.1}, "Sb 5s": {"electrons_per_atom": 1.7, "centre_eV": -9.47, "lower_mark_eV": -11.8, "upper_mark_eV": -5.1}, "Sb 5p": {"electrons_per_atom": 3.3, "centre_eV": -3.35, "lower_mark_eV": -7.3, "upper_mark_eV": -1.0}}, "states_at_the_fermi_level_per_eV_per_atom": 0.2, "mean_states_per_eV_per_atom_in_ranges_from_the_fermi_level": {"−1.5 to 0 eV": 0.9, "−0.3 to 0 eV": 0.28, "0 to 0.3 eV": 0.23, "0 to 1.5 eV": 0.41}, "shares_at_the_fermi_level_percent": {"Co 3d": 50, "Sb 5p": 36, "Ru 4d": 7, "Sb 5s": 4, "the rest": 3}, "states_at_the_fermi_level_per_eV_per_atom_of_its_element": {"Co 3d": 0.41, "Ru 4d": 0.16, "Sb 5s": 0.013, "Sb 5p": 0.11}}, "structure": {"cell": {"a": 5.701, "b": 3.324, "c": 12.951, "beta": 90.1}, "sites": [["Co", "1a", 0, 0, 0], ["Co", "2n", 0.4975, 0.5, 0.7542], ["Ru", "1c", 0, 0, 0.5], ["Sb", "2m", 0.199, 0, 0.1771], ["Sb", "2m", 0.1991, 0, 0.6847], ["Sb", "2n", 0.3011, 0.5, 0.9307], ["Sb", "2n", 0.3178, 0.5, 0.4242]], "relaxed_in": "r²SCAN", "starting_structure": "a calculated one, made by putting other elements into a structure from the Materials Project or the Crystallography Open Database and relaxing it with the learned potential PET-OMat"}, "ground_state": {"method": "r²SCAN", "program": "our DFT code", "energy_above_hull_meV_per_atom": 43, "magnetic_order": "none"}, "notes_on_the_results": {"notes": ["Within 1.5 eV of the Fermi level the density of states, per eV and atom and averaged over about 0.1 eV, is highest (1.83) at the lower end of that range. Within 1.5 eV of the Fermi level it is lowest (0.19) at +0.10 eV."]}, "run_times": {"this_property": ["Our DFT code, r²SCAN single point with density of states (12 atoms, 198 k-points, 1,200-point k-mesh for the density of states): 44 s on 16 vCPUs (AMD EPYC)."]}}